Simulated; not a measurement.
{"formula": "Co25Al4", "space_group": "I-43m", "property": "Bader charges", "method": {"name": "r²SCAN, with Bader's analysis of the density", "program": "our DFT code", "known_error": "In our tests on over 100 crystals, our DFT code's and VASP's mean charges of an element differed by 0.01 e in the median, and by about 0.3 e at most, in perchlorates, where our DFT code's match a calculation with all the electrons."}, "notes": ["Sites are numbered by element in the order of the structure's list, and are given only where an element's atoms differ by 0.05 e or more.", "A Bader charge is not an oxidation state: in a salt it's usually smaller, and in an alloy it also counts how the atoms share the space.", "Our own script averages the atoms' charges, and gives any maximum of the density on a bond between two like atoms of a non-metal or metalloid to those atoms.", "Electrons between the atoms, as in an electride, count as an atom's unless the density has a maximum there.", "The remaining notes are on the crystal's structure and ground state.", "r²SCAN puts the magnetic metals Cr, Fe and Co too low in energy beside many of their compounds, so one that has been made can seem unstable, most of all where that element is among its competing phases.", "r²SCAN can give a metal moments that are too large, or that the real one lacks, and can choose the wrong order."], "values": {"mean_charges_e": {"Co": -0.3, "Al": 1.89}, "charges_of_unlike_sites_e": {"Co1": -0.16, "Co2": -0.37, "Co3": -0.24}, "mean_basin_volumes_Å3": {"Co": 12.0, "Al": 5.9}}, "structure": {"cell": {"a": 8.654}, "sites": [["Co", "2a", 0, 0, 0], ["Co", "24g", 0.0926, 0.0926, 0.2837], ["Co", "24g", 0.1418, 0.1418, 0.5378], ["Al", "8c", 0.3218, 0.3218, 0.3218]], "relaxed_in": "r²SCAN", "starting_structure": "a calculated one from the Open Quantum Materials Database"}, "ground_state": {"method": "r²SCAN", "program": "our DFT code", "energy_above_hull_meV_per_atom": 79, "magnetic_order": "ferromagnetic"}, "run_times": {"this_property": ["Our DFT code, r²SCAN single point with Bader charges (29 atoms, 7×7×7 k-mesh, spin-polarised): 3.6 min on 16 vCPUs (Intel Xeon)."]}}